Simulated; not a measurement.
{"material": "amorphous SiO₂/largely crystalline HfO₂ with an oxide layer of 75% Y and 25% W", "family": "dipole layers between amorphous silica and largely crystalline hafnia", "design": {"dopant": "Y", "codopant": "W", "share": 25}, "added_cations_1e14_per_cm2": {"W": 1.81, "Y": 5.44}, "method": "Learned potentials made this structure. NEP89 quenched the two films, and PET-MAD relaxed them, and then, with every mass set to 25 u, melted the middle of the stack at 5000 K, held it at 3200 K for 4.5 ps, cooled it to 1400 K in 9 ps and then to 100 K, and relaxed it. r²SCAN at 500 eV (PAW, Γ point, dipole correction) then relaxed it for up to 12 steps, towards 0.12 eV/Å. Atoms tagged 0 stayed where the potentials put them, and those tagged 2 moved as one body. The undoped stacks' and crystalline oxides' values were calculated beforehand in the DFT code, with the same PAW files. A threshold shift is the vacuum step of a blank, which is the same stack with a layer of HfO₂, less this stack's.", "check_against_measurements": "This method missed its check: for six elements, differences between mean shifts were 0.32 V off, where 0.25 was allowed and predicting no change gives 0.44. That supports a large change's direction, and not its size. The other quantities are unchecked. No measured shift was compared for W. Measured with Y alone, in other stacks: −0.14 V for 0.1 nm of its oxide, and −0.22 V for 0.7 nm (Zheng et al., IEEE Transactions on Electron Devices, 2022).", "limits": "There is no silicon channel, gate metal or fixed charge, and the layer was put at the interface by hand. The potentials have no explicit long-range electrostatics. PET-MAD's energies favour large dipoles more than r²SCAN's do, so it probably exaggerates differences between layers. The slab's free faces can set its gap. The melt's height is fixed by an assumed volume for each oxide, which the added thickness mostly repeats.", "note": "This is one small glass. Its step scatters from glass to glass by 0.6 to 1.2 V, depending on the layer, so only the mean of many is a prediction. A state's shares are as the DFT code divides it among the atoms, and another division would give other shares.", "zero_of_the_shifts": "The blank only adds HfO₂ to HfO₂, which should shift nothing, yet its vacuum step lies 0.26 ± 0.05 V from that of the stack with no layer, for an unknown cause. So the zero of these shifts is unsure by about that much, and those from the blank were mostly more negative than the measured ones.", "threshold_shift_of_all_cells_V": {"mean": -0.401, "standard_error": 0.072, "cells": 128, "mean_from_the_stack_with_no_layer": -0.137}, "r2SCAN": {"vacuum_step_hafnia_less_silica_eV": -0.476, "slab_gap_eV": 3.178, "highest_filled_state_shares": {"O": 0.96, "Si": 0.0, "Hf": 0.03, "Y": 0.01, "W": 0.0}, "lowest_empty_state_shares": {"O": 0.37, "Si": 0.0, "Hf": 0.06, "Y": 0.01, "W": 0.56}, "threshold_shift_V": -1.199, "largest_force_left_eV_per_angstrom": 0.739, "dopants": {"W": {"effective_coordination_number": 5.03, "oxygen_bond_angstrom": 1.875, "share_of_its_oxygens_on_Si": 0.0, "share_of_its_oxygens_on_Hf": 0.73}, "Y": {"effective_coordination_number": 5.33, "oxygen_bond_angstrom": 2.254, "share_of_its_oxygens_on_Si": 0.39, "share_of_its_oxygens_on_Hf": 0.57}}, "Si_O_Si_bridges": 43, "oxygens_on_one_Si": 10, "O_O_bonds": 0}, "structure_from_the_learned_potentials": {"cell_angstrom": [10.5, 10.5, 30.0], "elements": "O O O Si O O O Si Si Si O O O O Si O O O O O O O O O O Si Si O O O Si Si O Si O O Si O O O Si Si Si O Si O O Si O O O O O O O O Si O Si O O Si Si O Si O Si Si O Si O O O Hf O O Hf O O Hf O O O Hf O O Hf Hf Hf O O Hf Hf O O O Hf Hf O O O O O O O Hf O Hf Hf Hf O O O O O O O Hf O O Hf O O Hf O Hf O O O Hf Hf O Hf O O O O O O O O Hf Hf O Y O Y O O O W O Y W O O Y O O O O Y O O O O Y", "tags": "10011101101011011000001010011010111000100000101001110010001011000011011122122111111212222111221121222212211112121222111122112111111121211222212111111111111111111111111", "positions_angstrom": [[7.431, 1.208, 12.325], [8.244, 7.063, 5.394], [1.873, 1.411, 7.214], [3.006, 3.13, 14.361], [1.951, 2.825, 13.126], [1.101, 5.37, 12.357], [1.326, 9.439, 7.483], [7.519, 5.646, 11.452], [10.029, 2.858, 9.811], [7.905, 9.722, 8.69], [4.565, 3.412, 13.616], [9.821, 8.393, 6.672], [6.436, 4.754, 12.35], [2.297, 0.637, 11.879], [4.308, 3.884, 6.603], [0.852, 2.539, 10.69], [5.004, 3.342, 10.803], [9.495, 9.501, 9.019], [7.973, 9.884, 5.479], [5.726, 4.216, 5.879], [7.394, 2.097, 5.747], [3.8, 10.243, 7.708], [10.248, 1.209, 12.562], [7.485, 3.846, 7.796], [7.369, 5.512, 9.808], [7.238, 3.66, 6.183], [0.405, 1.994, 6.963], [2.672, 4.13, 10.247], [7.348, 7.187, 11.794], [1.698, 5.361, 7.95], [4.692, 8.996, 13.357], [2.68, 9.256, 8.33], [2.182, 6.552, 10.475], [2.282, 9.557, 11.525], [8.809, 2.434, 10.761], [7.784, 0.582, 7.809], [1.443, 4.853, 6.419], [3.001, 4.612, 5.908], [3.236, 1.98, 15.432], [8.394, 4.509, 5.404], [8.338, 4.94, 8.654], [3.43, 1.327, 7.603], [1.965, 6.646, 8.889], [0.536, 7.417, 8.946], [7.144, 10.192, 11.804], [4.382, 4.26, 8.207], [9.695, 4.394, 9.423], [0.031, 8.687, 8.075], [7.431, 8.528, 7.651], [2.466, 9.533, 9.905], [9.014, 5.301, 11.908], [5.533, 7.688, 13.817], [0.649, 3.451, 6.326], [0.347, 5.81, 5.616], [7.213, 9.925, 10.152], [4.195, 2.248, 6.516], [9.213, 5.822, 5.931], [9.158, 5.789, 7.558], [4.947, 4.164, 12.193], [9.852, 1.128, 6.083], [3.836, 5.348, 12.165], [1.223, 1.804, 12.096], [8.248, 0.815, 6.255], [3.086, 7.684, 8.27], [8.273, 8.459, 6.236], [10.147, 2.132, 8.358], [2.401, 5.233, 11.436], [3.964, 3.425, 9.562], [3.798, 1.894, 9.075], [8.788, 2.091, 12.376], [0.824, 8.967, 11.905], [5.665, 9.871, 12.362], [9.233, 0.945, 22.33], [5.309, 9.782, 23.031], [4.472, 7.54, 18.545], [4.036, 2.639, 24.228], [5.508, 6.102, 22.718], [3.762, 0.385, 17.935], [9.644, 7.809, 21.918], [2.381, 4.076, 20.502], [0.657, 2.615, 20.787], [8.474, 2.224, 19.982], [8.943, 1.511, 17.585], [2.929, 7.665, 23.974], [2.538, 4.479, 15.085], [1.141, 4.315, 22.535], [5.402, 2.569, 22.688], [7.863, 0.902, 23.866], [0.471, 6.311, 22.518], [7.749, 5.875, 14.664], [10.273, 5.512, 16.592], [7.55, 7.674, 13.798], [2.689, 4.318, 23.837], [3.49, 9.62, 24.423], [9.003, 3.794, 22.072], [7.539, 6.428, 21.694], [0.07, 2.513, 22.795], [7.753, 0.258, 20.495], [6.108, 8.051, 23.52], [6.957, 5.89, 24.215], [3.895, 4.222, 22.192], [6.423, 4.288, 22.311], [8.271, 9.358, 12.621], [8.823, 9.423, 23.828], [1.234, 8.26, 23.065], [5.463, 5.679, 18.792], [7.406, 6.284, 19.154], [8.355, 7.759, 20.209], [10.322, 2.397, 18.988], [8.084, 7.524, 23.389], [2.01, 9.06, 17.088], [9.232, 2.572, 24.348], [7.808, 8.97, 15.409], [1.558, 2.648, 24.4], [1.659, 6.074, 24.279], [1.213, 0.656, 22.86], [7.375, 9.075, 21.615], [0.66, 9.225, 18.432], [1.134, 4.071, 18.637], [3.294, 2.34, 20.274], [10.32, 9.752, 22.266], [3.962, 7.692, 22.316], [9.151, 4.193, 18.608], [7.118, 2.323, 18.155], [6.246, 10.459, 24.606], [8.085, 4.584, 20.386], [9.7, 9.835, 20.316], [3.629, 4.781, 19.086], [7.525, 9.24, 19.069], [3.43, 7.63, 20.301], [2.883, 0.021, 15.915], [6.672, 0.507, 16.903], [7.995, 4.216, 23.713], [6.216, 0.982, 19.429], [6.526, 0.841, 22.301], [2.066, 6.197, 21.082], [1.093, 0.774, 18.726], [6.756, 2.655, 24.196], [9.387, 5.948, 23.725], [3.912, 0.843, 22.352], [4.114, 5.93, 24.237], [3.02, 0.48, 19.748], [2.788, 1.038, 23.999], [6.431, 3.894, 19.359], [5.499, 9.562, 18.325], [9.84, 5.786, 20.363], [9.743, 5.087, 14.113], [9.835, 9.683, 16.928], [4.421, 9.541, 20.35], [1.902, 9.114, 20.097], [8.36, 0.011, 16.299], [6.754, 3.285, 16.514], [6.04, 4.629, 15.191], [10.36, 5.802, 18.362], [9.757, 7.367, 13.618], [4.241, 9.723, 14.733], [10.344, 7.04, 11.523], [4.896, 5.474, 16.805], [5.059, 6.301, 20.706], [8.862, 3.227, 13.48], [3.389, 8.747, 12.381], [2.738, 5.179, 17.13], [1.523, 6.571, 18.39], [1.394, 10.451, 14.722], [9.742, 7.575, 18.568], [8.902, 0.818, 14.858], [10.228, 9.658, 13.812]]}, "structure_after_r2SCAN": {"cell_angstrom": [10.5, 10.5, 30.0], "elements": "O O O Si O O O Si Si Si O O O O Si O O O O O O O O O O Si Si O O O Si Si O Si O O Si O O O Si Si Si O Si O O Si O O O O O O O O Si O Si O O Si Si O Si O Si Si O Si O O O Hf O O Hf O O Hf O O O Hf O O Hf Hf Hf O O Hf Hf O O O Hf Hf O O O O O O O Hf O Hf Hf Hf O O O O O O O Hf O O Hf O O Hf O Hf O O O Hf Hf O Hf O O O O O O O O Hf Hf O Y O Y O O O W O Y W O O Y O O O O Y O O O O Y", "tags": "10011101101011011000001010011010111000100000101001110010001011000011011122122111111212222111221121222212211112121222111122112111111121211222212111111111111111111111111", "positions_angstrom": [[7.468, 1.094, 12.333], [8.244, 7.063, 5.394], [1.873, 1.411, 7.214], [3.125, 3.117, 14.341], [1.961, 2.803, 13.169], [1.124, 5.371, 12.328], [1.326, 9.439, 7.483], [7.63, 5.512, 11.415], [10.024, 2.835, 9.825], [7.905, 9.722, 8.69], [4.629, 3.295, 13.466], [9.821, 8.393, 6.672], [6.466, 4.74, 12.306], [2.301, 0.606, 11.875], [4.308, 3.884, 6.603], [0.843, 2.525, 10.723], [5.081, 3.394, 10.715], [9.495, 9.501, 9.019], [7.973, 9.884, 5.479], [5.726, 4.216, 5.879], [7.394, 2.097, 5.747], [3.8, 10.243, 7.708], [10.269, 1.211, 12.62], [7.485, 3.846, 7.796], [7.359, 5.467, 9.797], [7.238, 3.66, 6.183], [0.405, 1.994, 6.963], [2.678, 4.091, 10.26], [7.672, 7.077, 11.719], [1.698, 5.361, 7.95], [4.766, 8.911, 13.214], [2.68, 9.256, 8.33], [2.221, 6.534, 10.451], [2.298, 9.528, 11.497], [8.812, 2.395, 10.784], [7.784, 0.582, 7.809], [1.443, 4.853, 6.419], [3.001, 4.612, 5.908], [3.391, 1.934, 15.369], [8.394, 4.509, 5.404], [8.338, 4.94, 8.654], [3.43, 1.327, 7.603], [1.965, 6.646, 8.889], [0.536, 7.417, 8.946], [7.22, 10.08, 11.804], [4.382, 4.26, 8.207], [9.696, 4.362, 9.394], [0.031, 8.687, 8.075], [7.431, 8.528, 7.651], [2.483, 9.562, 9.888], [9.114, 5.083, 11.817], [5.596, 7.579, 13.609], [0.649, 3.451, 6.326], [0.347, 5.81, 5.616], [7.256, 9.873, 10.152], [4.195, 2.248, 6.516], [9.213, 5.822, 5.931], [9.158, 5.789, 7.558], [4.964, 4.168, 12.123], [9.852, 1.128, 6.083], [3.861, 5.346, 12.129], [1.243, 1.78, 12.127], [8.248, 0.815, 6.255], [3.086, 7.684, 8.27], [8.273, 8.459, 6.236], [10.147, 2.132, 8.358], [2.417, 5.232, 11.415], [3.971, 3.423, 9.547], [3.798, 1.894, 9.075], [8.794, 2.007, 12.39], [0.853, 8.893, 11.828], [5.698, 9.782, 12.209], [9.67, 0.387, 21.763], [5.747, 9.224, 22.464], [4.812, 7.084, 17.928], [4.473, 2.081, 23.661], [5.946, 5.544, 22.151], [4.126, -0.118, 17.632], [10.062, 7.275, 21.335], [3.018, 3.677, 19.783], [1.122, 1.74, 20.274], [8.781, 1.813, 19.627], [9.208, 0.755, 17.499], [3.366, 7.107, 23.408], [2.726, 4.542, 14.946], [1.578, 3.757, 21.968], [5.84, 2.011, 22.121], [8.3, 0.344, 23.299], [0.909, 5.753, 21.951], [7.964, 5.672, 14.44], [10.482, 5.076, 16.203], [7.617, 7.49, 13.795], [3.126, 3.76, 23.271], [3.927, 9.062, 23.856], [9.499, 3.309, 21.533], [7.948, 5.894, 21.134], [0.508, 1.955, 22.228], [8.233, -0.238, 19.953], [6.545, 7.492, 22.953], [7.395, 5.332, 23.648], [4.332, 3.664, 21.626], [6.86, 3.73, 21.744], [8.313, 9.228, 12.647], [9.26, 8.865, 23.262], [1.672, 7.702, 22.498], [5.938, 5.133, 18.151], [7.844, 5.767, 18.57], [8.773, 7.236, 19.607], [10.712, 1.838, 18.574], [8.521, 6.966, 22.823], [2.464, 8.405, 16.493], [9.669, 2.014, 23.781], [7.6, 8.423, 15.601], [1.995, 2.09, 23.833], [2.096, 5.516, 23.712], [1.65, 0.098, 22.293], [7.779, 8.547, 20.951], [1.058, 8.683, 17.857], [1.45, 3.563, 18.384], [3.792, 1.883, 19.665], [10.757, 9.194, 21.7], [4.4, 7.134, 21.75], [9.538, 3.581, 18.147], [7.426, 1.844, 17.863], [6.684, 9.901, 24.039], [8.464, 4.058, 19.897], [10.17, 9.352, 19.733], [3.999, 4.5, 18.323], [8.017, 8.814, 18.36], [3.842, 7.084, 19.769], [3.056, -0.051, 15.777], [6.874, 0.198, 16.624], [8.432, 3.658, 23.146], [6.565, 0.438, 19.104], [6.963, 0.283, 21.734], [2.511, 5.675, 20.551], [1.534, 0.254, 17.947], [7.194, 2.097, 23.629], [9.825, 5.39, 23.159], [4.35, 0.285, 21.785], [4.551, 5.372, 23.67], [3.384, -0.02, 19.424], [3.225, 0.48, 23.432], [6.715, 3.416, 18.983], [5.852, 9.087, 17.896], [10.208, 5.29, 19.827], [9.997, 4.956, 13.975], [10.176, 9.065, 16.312], [4.787, 8.99, 19.899], [2.279, 8.591, 19.531], [8.527, -0.592, 16.254], [7.221, 2.918, 16.303], [6.639, 3.99, 14.716], [10.855, 5.216, 17.937], [9.851, 7.266, 13.591], [4.413, 9.676, 14.588], [10.208, 7.042, 11.487], [5.532, 5.209, 16.154], [5.483, 5.797, 20.083], [8.699, 3.12, 13.53], [3.411, 8.689, 12.312], [3.523, 6.046, 16.321], [1.969, 6.042, 17.875], [1.553, 10.467, 14.613], [10.228, 7.069, 18.112], [8.848, 0.281, 14.774], [10.428, 9.503, 13.823]]}, "run_times": ["melt and quench of 2 cells with the learned potential PET-MAD, 64 runs (167 atoms): 2,083 to 6,681 s each on 4 vCPUs (AMD EPYC, Intel Xeon).", "r²SCAN relaxation, 128 runs (167 atoms): 107 to 625 s each on 16 vCPUs (AMD EPYC, Intel Xeon).", "HSE06 single point, 4 runs (167 atoms): 434 to 575 s each on 16 vCPUs (AMD EPYC)."]}